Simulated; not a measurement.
{"material": "amorphous SiO₂/largely crystalline HfO₂ with an oxide layer of 50% B and 50% La", "family": "dipole layers between amorphous silica and largely crystalline hafnia", "design": {"dopant": "B", "codopant": "La", "share": 50}, "added_cations_1e14_per_cm2": {"B": 3.63, "La": 3.63}, "method": "Learned potentials made this structure. NEP89 quenched the two films, and PET-MAD relaxed them, and then, with every mass set to 25 u, melted the middle of the stack at 5000 K, held it at 3200 K for 4.5 ps, cooled it to 1400 K in 9 ps and then to 100 K, and relaxed it. r²SCAN at 500 eV (PAW, Γ point, dipole correction) then relaxed it for up to 12 steps, towards 0.12 eV/Å. Atoms tagged 0 stayed where the potentials put them, and those tagged 2 moved as one body. The undoped stacks' and crystalline oxides' values were calculated beforehand in the DFT code, with the same PAW files. A threshold shift is the vacuum step of a blank, which is the same stack with a layer of HfO₂, less this stack's.", "check_against_measurements": "This method missed its check: for six elements, differences between mean shifts were 0.32 V off, where 0.25 was allowed and predicting no change gives 0.44. That supports a large change's direction, and not its size. The other quantities are unchecked.", "limits": "There is no silicon channel, gate metal or fixed charge, and the layer was put at the interface by hand. The potentials have no explicit long-range electrostatics. PET-MAD's energies favour large dipoles more than r²SCAN's do, so it probably exaggerates differences between layers. The slab's free faces can set its gap. The melt's height is fixed by an assumed volume for each oxide, which the added thickness mostly repeats.", "note": "This is one small glass. Its step scatters from glass to glass by 0.6 to 1.2 V, depending on the layer, so only the mean of many is a prediction. A state's shares are as the DFT code divides it among the atoms, and another division would give other shares.", "zero_of_the_shifts": "The blank only adds HfO₂ to HfO₂, which should shift nothing, yet its vacuum step lies 0.26 ± 0.05 V from that of the stack with no layer, for an unknown cause. So the zero of these shifts is unsure by about that much, and those from the blank were mostly more negative than the measured ones.", "threshold_shift_of_all_cells_V": {"mean": -0.439, "standard_error": 0.071, "cells": 127, "mean_from_the_stack_with_no_layer": -0.179}, "r2SCAN": {"vacuum_step_hafnia_less_silica_eV": -0.712, "slab_gap_eV": 3.973, "highest_filled_state_shares": {"O": 0.96, "Si": 0.0, "Hf": 0.04, "La": 0.0, "B": 0.0}, "lowest_empty_state_shares": {"O": 0.39, "Si": 0.0, "Hf": 0.59, "La": 0.02, "B": 0.0}, "threshold_shift_V": -0.749, "largest_force_left_eV_per_angstrom": 0.102, "dopants": {"B": {"effective_coordination_number": 2.95, "oxygen_bond_angstrom": 1.372, "share_of_its_oxygens_on_Si": 0.17, "share_of_its_oxygens_on_Hf": 0.5}, "La": {"effective_coordination_number": 5.28, "oxygen_bond_angstrom": 2.437, "share_of_its_oxygens_on_Si": 0.31, "share_of_its_oxygens_on_Hf": 0.5}}, "Si_O_Si_bridges": 42, "oxygens_on_one_Si": 12, "O_O_bonds": 0}, "structure_from_the_learned_potentials": {"cell_angstrom": [10.5, 10.5, 29.0], "elements": "O Si O O O O O O O O O O O Si Si Si O O Si Si O O O O Si Si O Si Si O Si O Si O O O O Si O Si Si O O O Si O O O O O Si O O O O O O O Si O Si O Si O O Si Si Si Si O O O Hf O O Hf Hf O O O O O O O O O O O O Hf O O O Hf O Hf O O O O O O Hf O Hf O O Hf Hf Hf O O Hf O O O Hf Hf O O O O Hf O Hf Hf O Hf O Hf O Hf O O Hf Hf O O O Hf O O O Hf O La O La O B O O O La La B B O O O B O O O", "tags": "01100111000100001100110111110001100100111000001010010110000111100011001111121122222111212221111211212221112211212222112211212122112221122211121211111111111111111111", "positions_angstrom": [[9.02, 7.674, 6.061], [8.884, 8.7, 12.156], [6.717, 0.828, 12.453], [6.569, 7.898, 8.67], [5.704, 0.952, 7.712], [2.614, 10.295, 15.57], [6.185, 3.902, 12.013], [8.356, 2.185, 10.905], [7.184, 9.766, 6.123], [5.627, 4.313, 5.495], [6.888, 3.154, 7.379], [4.231, 9.066, 13.805], [9.786, 10.264, 6.02], [10.114, 6.482, 6.399], [3.222, 9.884, 6.341], [6.782, 3.162, 5.751], [10.387, 6.408, 14.875], [1.779, 9.352, 9.693], [4.653, 4.762, 6.76], [9.652, 3.538, 6.035], [5.686, 6.278, 10.402], [0.629, 6.909, 10.441], [3.261, 10.345, 7.893], [7.23, 10.317, 10.008], [4.262, 6.224, 11.175], [1.898, 7.727, 9.774], [2.573, 0.409, 12.83], [10.467, 5.645, 11.23], [9.175, 4.836, 8.657], [6.327, 1.685, 5.26], [5.993, 0.391, 6.188], [4.103, 2.32, 11.982], [0.512, 7.727, 14.164], [0.166, 2.249, 5.894], [3.303, 5.57, 6.336], [9.075, 5.588, 12.116], [5.41, 5.811, 7.726], [2.508, 6.942, 6.753], [1.498, 2.748, 12.114], [7.812, 0.693, 11.29], [7.723, 8.888, 9.388], [2.224, 7.022, 8.345], [3.272, 8.268, 6.26], [9.987, 6.098, 7.991], [8.67, 9.215, 6.551], [1.891, 0.118, 5.719], [8.428, 8.116, 10.663], [4.352, 3.371, 7.597], [9.075, 10.306, 11.896], [10.084, 5.055, 5.588], [0.534, 0.724, 6.423], [9.914, 4.536, 10.086], [1.067, 7.062, 6.041], [2.526, 1.328, 10.176], [3.886, 4.642, 10.947], [8.748, 9.251, 8.173], [8.274, 3.358, 5.179], [9.363, 3.619, 7.618], [5.638, 2.512, 8.185], [5.556, 2.727, 9.771], [2.629, 1.656, 11.785], [4.409, 6.549, 12.767], [3.721, 7.502, 13.909], [4.597, 10.316, 5.62], [0.81, 0.624, 8.052], [6.348, 6.304, 8.926], [4.948, 3.399, 11.116], [3.444, 10.475, 14.145], [2.168, 0.381, 8.942], [7.698, 5.417, 8.921], [7.777, 8.492, 13.324], [3.201, 7.31, 10.668], [8.158, 3.768, 12.066], [10.266, 8.017, 12.712], [0.217, 3.207, 20.226], [1.989, 0.832, 23.388], [1.649, 1.88, 19.795], [8.82, 7.581, 18.446], [3.738, 7.231, 23.82], [3.738, 10.038, 23.76], [7.236, 10.04, 23.768], [7.239, 1.981, 23.819], [3.738, 4.788, 23.766], [0.329, 8.646, 20.084], [9.472, 10.05, 17.614], [2.672, 5.025, 16.927], [8.978, 4.835, 21.812], [8.69, 3.084, 17.973], [8.987, 7.556, 22.004], [8.987, 0.834, 23.39], [5.486, 10.083, 21.807], [5.558, 2.552, 18.335], [7.103, 8.526, 20.182], [5.687, 1.401, 19.968], [10.415, 0.757, 19.76], [1.988, 6.082, 23.393], [7.546, 0.629, 19.609], [4.309, 5.729, 19.043], [8.977, 10.083, 21.806], [0.324, 1.714, 15.863], [7.236, 4.79, 23.774], [5.487, 4.834, 21.811], [5.489, 0.833, 23.392], [7.158, 5.929, 19.185], [5.594, 7.207, 19.836], [3.859, 8.334, 20.202], [3.738, 1.979, 23.818], [0.239, 3.419, 22.292], [0.512, 10.41, 16.45], [3.778, 3.778, 18.262], [1.986, 4.83, 21.81], [6.869, 2.419, 15.343], [3.74, 8.668, 22.289], [1.989, 2.304, 22.001], [5.488, 7.556, 22.007], [1.985, 10.079, 21.805], [3.808, 6.603, 17.202], [8.975, 9.383, 19.412], [0.236, 10.038, 23.758], [0.239, 7.231, 23.818], [1.915, 0.142, 18.103], [1.108, 5.054, 12.228], [0.239, 8.668, 22.288], [7.075, 4.593, 14.435], [7.238, 3.424, 22.295], [8.977, 2.188, 19.697], [7.24, 7.232, 23.821], [3.739, 3.419, 22.292], [4.582, 1.036, 14.561], [6.989, 4.109, 18.135], [0.24, 1.979, 23.817], [8.987, 6.085, 23.396], [5.49, 2.306, 22.006], [6.978, 8.432, 16.042], [2.161, 9.006, 19.371], [5.489, 6.084, 23.396], [8.988, 2.307, 22.004], [0.237, 4.789, 23.763], [2.436, 7.917, 17.799], [3.813, 0.613, 17.102], [1.849, 2.968, 18.225], [1.988, 7.553, 22.003], [3.66, 2.873, 20.157], [7.238, 8.673, 22.292], [7.163, 3.186, 20.163], [8.067, 6.674, 14.899], [2.222, 3.953, 14.064], [4.707, 3.624, 14.829], [2.11, 7.552, 13.867], [6.014, 8.772, 16.901], [8.667, 2.985, 13.813], [5.348, 4.676, 16.943], [5.471, 7.884, 17.851], [0.788, 3.845, 16.099], [6.828, 0.043, 14.527], [1.632, 3.932, 12.838], [7.58, 3.311, 14.62], [4.154, 0.39, 19.127], [0.171, 9.032, 15.063], [4.29, 6.875, 15.278], [8.131, 6.473, 18.261], [3.678, 2.49, 16.576], [8.183, 5.639, 17.15], [5.466, 10.034, 16.751]]}, "structure_after_r2SCAN": {"cell_angstrom": [10.5, 10.5, 29.0], "elements": "O Si O O O O O O O O O O O Si Si Si O O Si Si O O O O Si Si O Si Si O Si O Si O O O O Si O Si Si O O O Si O O O O O Si O O O O O O O Si O Si O Si O O Si Si Si Si O O O Hf O O Hf Hf O O O O O O O O O O O O Hf O O O Hf O Hf O O O O O O Hf O Hf O O Hf Hf Hf O O Hf O O O Hf Hf O O O O Hf O Hf Hf O Hf O Hf O Hf O O Hf Hf O O O Hf O O O Hf O La O La O B O O O La La B B O O O B O O O", "tags": "01100111000100001100110111110001100100111000001010010110000111100011001111121122222111212221111211212221112211212222112211212122112221122211121211111111111111111111", "positions_angstrom": [[9.02, 7.674, 6.061], [8.924, 8.778, 12.045], [6.769, 0.931, 12.346], [6.569, 7.898, 8.67], [5.704, 0.952, 7.712], [2.654, 10.276, 15.349], [6.193, 3.934, 11.957], [8.364, 2.239, 10.736], [7.184, 9.766, 6.123], [5.627, 4.313, 5.495], [6.888, 3.154, 7.379], [4.265, 9.135, 13.482], [9.786, 10.264, 6.02], [10.114, 6.482, 6.399], [3.222, 9.884, 6.341], [6.782, 3.162, 5.751], [10.502, 6.423, 14.737], [1.793, 9.378, 9.704], [4.653, 4.762, 6.76], [9.652, 3.538, 6.035], [5.699, 6.289, 10.396], [0.607, 6.96, 10.376], [3.261, 10.345, 7.893], [7.2, 10.331, 9.954], [4.255, 6.218, 11.12], [1.903, 7.754, 9.76], [2.532, 0.474, 12.703], [10.456, 5.724, 11.202], [9.175, 4.836, 8.657], [6.327, 1.685, 5.26], [5.993, 0.391, 6.188], [4.094, 2.379, 11.958], [0.574, 7.767, 14.035], [0.166, 2.249, 5.894], [3.303, 5.57, 6.336], [9.073, 5.66, 12.092], [5.41, 5.811, 7.726], [2.508, 6.942, 6.753], [1.483, 2.835, 11.976], [7.838, 0.754, 11.172], [7.705, 8.901, 9.364], [2.224, 7.022, 8.345], [3.272, 8.268, 6.26], [9.987, 6.098, 7.991], [8.67, 9.215, 6.551], [1.891, 0.118, 5.719], [8.446, 8.127, 10.601], [4.352, 3.371, 7.597], [9.126, 10.371, 11.74], [10.084, 5.055, 5.588], [0.534, 0.724, 6.423], [9.884, 4.558, 10.102], [1.067, 7.062, 6.041], [2.565, 1.395, 10.098], [3.886, 4.646, 10.844], [8.748, 9.251, 8.173], [8.274, 3.358, 5.179], [9.363, 3.619, 7.618], [5.638, 2.512, 8.185], [5.567, 2.709, 9.763], [2.618, 1.737, 11.698], [4.424, 6.511, 12.709], [3.757, 7.598, 13.743], [4.597, 10.316, 5.62], [0.81, 0.624, 8.052], [6.348, 6.304, 8.926], [4.955, 3.421, 11.074], [3.485, 10.509, 13.943], [2.168, 0.381, 8.942], [7.698, 5.417, 8.921], [7.801, 8.611, 13.193], [3.204, 7.323, 10.645], [8.187, 3.814, 11.928], [10.274, 8.045, 12.606], [0.249, 3.372, 19.936], [2.025, 1.038, 23.094], [1.675, 2.028, 19.54], [8.886, 7.716, 18.201], [3.774, 7.437, 23.525], [3.774, 10.244, 23.466], [7.272, 10.246, 23.474], [7.276, 2.188, 23.524], [3.774, 4.995, 23.471], [0.335, 8.825, 19.817], [9.451, 10.214, 17.321], [2.719, 5.134, 16.672], [9.014, 5.042, 21.518], [8.753, 3.213, 17.676], [9.023, 7.763, 21.71], [9.023, 1.041, 23.096], [5.523, 10.29, 21.512], [5.629, 2.712, 18.08], [7.129, 8.676, 19.894], [5.711, 1.549, 19.699], [10.453, 0.916, 19.451], [2.024, 6.289, 23.098], [7.575, 0.798, 19.34], [4.343, 5.823, 18.803], [9.013, 10.29, 21.512], [0.411, 1.792, 15.61], [7.272, 4.997, 23.479], [5.523, 5.041, 21.517], [5.525, 1.04, 23.098], [7.199, 6.077, 18.907], [5.636, 7.318, 19.597], [3.889, 8.473, 19.92], [3.774, 2.185, 23.524], [0.275, 3.626, 21.998], [0.562, 10.509, 16.233], [3.833, 3.886, 17.998], [2.022, 5.037, 21.516], [6.951, 2.47, 15.186], [3.776, 8.875, 21.995], [2.025, 2.511, 21.706], [5.524, 7.762, 21.712], [2.022, 10.286, 21.511], [3.791, 6.732, 17.011], [8.99, 9.538, 19.12], [0.272, 10.245, 23.464], [0.275, 7.437, 23.524], [1.972, 0.246, 17.845], [1.13, 5.139, 12.144], [0.275, 8.874, 21.994], [7.22, 4.627, 14.266], [7.274, 3.631, 22.001], [9.018, 2.344, 19.421], [7.276, 7.439, 23.526], [3.775, 3.626, 21.998], [4.61, 1.058, 14.42], [7.05, 4.245, 17.859], [0.276, 2.186, 23.523], [9.023, 6.291, 23.101], [5.526, 2.513, 21.712], [7.035, 8.467, 15.857], [2.174, 9.122, 19.118], [5.525, 6.29, 23.102], [9.024, 2.514, 21.71], [0.273, 4.995, 23.469], [2.379, 8.008, 17.566], [3.86, 0.688, 16.817], [1.895, 3.085, 17.96], [2.024, 7.76, 21.708], [3.712, 2.993, 19.886], [7.274, 8.88, 21.998], [7.23, 3.384, 19.873], [8.166, 6.746, 14.684], [2.295, 4.013, 13.91], [4.788, 3.689, 14.612], [2.152, 7.633, 13.671], [6.044, 8.819, 16.679], [8.741, 2.967, 13.619], [5.393, 4.799, 16.671], [5.475, 7.966, 17.628], [0.802, 3.967, 15.92], [6.912, 0.104, 14.42], [1.664, 4.005, 12.716], [7.676, 3.333, 14.448], [4.236, 0.531, 18.828], [0.189, 9.06, 14.919], [4.339, 7.117, 15.146], [8.195, 6.611, 18.012], [3.74, 2.576, 16.348], [8.284, 5.766, 16.913], [5.511, 10.083, 16.514]]}, "run_times": ["melt and quench of 2 cells with the learned potential PET-MAD, 64 runs (164 atoms): 2,577 to 6,967 s each on 4 vCPUs (AMD EPYC, Intel Xeon).", "r²SCAN relaxation, 128 runs (164 atoms): 108 to 1,309 s each on 16 vCPUs (AMD EPYC, Intel Xeon).", "HSE06 single point, 4 runs (164 atoms): 462 to 639 s each on 16 vCPUs (AMD EPYC)."]}